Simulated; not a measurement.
{"formula": "CaLaGa3O7", "space_group": "Cmm2", "property": "electric field gradients and quadrupole couplings", "method": {"name": "r²SCAN", "program": "dft", "known_error": "In our tests on 74 crystals, 83 quadrupole couplings of various elements lay typically 10% from the measured ones, and within 25% four times in five, though small ones can be far off."}, "notes": ["The gradients are for atoms at rest. Vzz is the tensor's principal value of largest size. A coupling is the size of eQVzz/h, for the isotope's tabulated quadrupole moment Q (Stone, IAEA, INDC(NDS)-0833, 2021). A site's number counts its element's sites in the structure's order.", "The remaining notes are on the crystal's structure and ground state.", "The gap in r²SCAN is typically 20 to 30% too narrow, by our tests."], "caution": "Some of these results are doubtful; see the notes after them.", "values": {"sites": {"Ca": {"Vzz_1e21_V_per_m2": -3.73, "asymmetry": 0.14, "isotope": "43Ca", "quadrupole_coupling_size_MHz": 3.68, "highest_NQR_line_MHz": 0.788}, "La": {"Vzz_1e21_V_per_m2": -20.0, "asymmetry": 0.15, "isotope": "139La", "quadrupole_coupling_size_MHz": 99.8, "highest_NQR_line_MHz": 21.3}, "Ga1": {"Vzz_1e21_V_per_m2": 0.89, "asymmetry": 0.12, "Vzz_axis": "at 41° to its shortest bond (to O)", "isotope": "69Ga", "quadrupole_coupling_size_MHz": 3.66, "highest_NQR_line_MHz": 1.84}, "Ga2": {"Vzz_1e21_V_per_m2": -7.21, "asymmetry": 0.38, "Vzz_axis": "towards a neighbouring O", "isotope": "69Ga", "quadrupole_coupling_size_MHz": 29.8, "highest_NQR_line_MHz": 15.2}, "Ga3": {"Vzz_1e21_V_per_m2": -6.45, "asymmetry": 0.42, "Vzz_axis": "along c (towards a neighbouring O)", "isotope": "69Ga", "quadrupole_coupling_size_MHz": 26.7, "highest_NQR_line_MHz": 13.7}, "O1": {"Vzz_1e21_V_per_m2": -4.32, "asymmetry": 0.92, "isotope": "17O", "quadrupole_coupling_size_MHz": 2.68, "highest_NQR_line_MHz": 0.716}, "O2": {"Vzz_1e21_V_per_m2": -3.79, "asymmetry": 0.94, "isotope": "17O", "quadrupole_coupling_size_MHz": 2.35, "highest_NQR_line_MHz": 0.628}, "O3": {"Vzz_1e21_V_per_m2": 6.79, "asymmetry": 0.07, "isotope": "17O", "quadrupole_coupling_size_MHz": 4.2, "highest_NQR_line_MHz": 1.26}, "O4": {"Vzz_1e21_V_per_m2": 6.56, "asymmetry": 0.12, "isotope": "17O", "quadrupole_coupling_size_MHz": 4.06, "highest_NQR_line_MHz": 1.21}, "O5": {"Vzz_1e21_V_per_m2": -4.61, "asymmetry": 0.67, "isotope": "17O", "quadrupole_coupling_size_MHz": 2.85, "highest_NQR_line_MHz": 0.798}, "O6": {"Vzz_1e21_V_per_m2": -4.85, "asymmetry": 0.77, "isotope": "17O", "quadrupole_coupling_size_MHz": 3.0, "highest_NQR_line_MHz": 0.825}}}, "structure": {"cell": {"a": 11.117, "b": 11.372, "c": 5.267}, "sites": [["Ca", "4d", 0.1589, 0, 0], ["La", "4e", 0, 0.3357, 0.0256], ["Ga", "4c", 0.25, 0.25, 0.5288], ["Ga", "4d", 0.3514, 0, 0.5524], ["Ga", "4e", 0, 0.14, 0.4822], ["O", "2a", 0, 0, 0.3125], ["O", "2b", 0, 0.5, 0.7105], ["O", "4d", 0.3608, 0, 0.2108], ["O", "4e", 0, 0.1399, 0.8239], ["O", "8f", 0.124, 0.2179, 0.3166], ["O", "8f", 0.2139, 0.3756, 0.733]], "relaxed_in": "r²SCAN", "starting_structure": "a calculated one from the Materials Project"}, "ground_state": {"method": "r²SCAN", "program": "dft", "energy_above_hull_meV_per_atom": 2, "magnetic_order": "none"}, "notes_on_the_results": {"notes": ["By Löwdin's projections, Ga1's p orbital along the axis of Vzz holds 0.43 electrons, and the two across it 0.43 each on average; Ga2's p orbital along the axis of Vzz holds 0.47 electrons, and the two across it 0.43 each on average; Ga3's p orbital along the axis of Vzz holds 0.47 electrons, and the two across it 0.43 each on average. These counts move charge from anions to cations, so they compare only between sites with like neighbours, and to about 0.03 electron. In our tests an imbalance of under 0.2 electron followed the gradient poorly.", "Where the asymmetry is near 1, Vzz's sign and axis say little."]}, "run_times": {"this_property": ["r²SCAN single point with electric field gradients (24 atoms, 128 k-points): 15 s on 16 vCPUs (AMD EPYC).", "r²SCAN single point (24 atoms, 128 k-points): 29 s on 16 vCPUs (AMD EPYC).", "Together these used 12 vCPU-minutes."]}}